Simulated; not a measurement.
{"formula": "BaNdZn3GaO7", "space_group": "P6_3mc", "property": "Pockels effect", "method": {"name": "r²SCAN perturbation theory for χ⁽²⁾, the Raman tensors, the Born charges and the vibrations at Γ, in a clamped cell at 0 K and at low optical frequency", "program": "Our DFT code, with our own scripts for combining those by Veithen, Gonze and Ghosez's formula", "known_error": "In our tests of χ⁽²⁾, from which the electrons' part follows, on 17 crystals with gaps over 1.5 eV in r²SCAN, a main entry was typically 15% from the one measured with infrared light and at worst 3 times it, in NaNO₂, and small entries were far rougher."}, "notes": ["The electrons' response keeps r²SCAN's own gap, which is about 2.8 eV on its k-mesh, though a mesh can miss the band edges. The electrons' part of r doesn't rest on the vibrations, and is given for its own best directions.", "r²SCAN can make the gap of an oxide of Zn far too narrow and the electrons' response too large, as in our tests it made ZnO's d₃₃ three times what Zu et al. (arXiv:2304.14532) measured.", "The tests that give the known error had no compound of Nd.", "The remaining notes are on the crystal's structure and ground state.", "Nd is calculated as trivalent, with its 4f electrons held in the core, so their moment and levels are left out. Its PAW file is pslibrary's, regenerated with an added f projector that was set by agreement with VASP.", "The gap in r²SCAN is usually too narrow, but the 4f levels that are left out, above all Pr's and Tb's, can really lie inside a wide gap, and make the real one narrower still."], "values": {"largest_r_pm_per_V": null, "largest_n3r_pm_per_V": null, "largest_n3r_over_the_permittivity_along_the_field_pm_per_V": null, "largest_electrons_part_pm_per_V": 0.61, "refractive_indices_for_light_polarised": {"across c": 1.951, "along c": 1.957}}, "structure": {"cell": {"a": 6.419, "c": 10.514}, "sites": [["Ba", "2b", "1/3", "2/3", 0], ["Nd", "2b", "1/3", "2/3", 0.3438], ["Zn", "6c", 0.1692, 0.8308, 0.6562], ["Ga", "2a", 0, 0, 0.4068], ["O", "2a", 0, 0, 0.2282], ["O", "6c", 0.1549, 0.8451, 0.4673], ["O", "6c", 0.4945, 0.5055, 0.199]], "relaxed_in": "r²SCAN", "starting_structure": "a calculated one from the Open Quantum Materials Database"}, "ground_state": {"method": "r²SCAN", "program": "our DFT code", "energy_above_hull_meV_per_atom": 5, "magnetic_order_without_4f_moments": "none"}, "notes_on_the_results": {"notes": ["No r is given. A vibration at Γ is imaginary, at 95i cm⁻¹, so in r²SCAN the crystal would distort, unless zero-point motion or heat holds it. The ions' response is given only at a minimum. That vibration's kinetic energy is 92% O. Moving the atoms along the vibration at 95i cm⁻¹ would lower the space group to P31c."]}, "run_times": {"this_property": ["Our DFT code, r²SCAN DFPT Raman tensors and χ⁽²⁾ with their ground state (26 atoms, 48 k-points, 144-point k-mesh for the field's response in a reduced basis): 52 min on 16 vCPUs (Intel Xeon).", "Our DFT code, r²SCAN DFPT Γ-point phonons, permittivity and Born charges with their ground state (26 atoms, 75 k-points, 144-point k-mesh for the field's response in a reduced basis): 38 min on 16 vCPUs (Intel Xeon).", "Together these used 24 vCPU-hours."]}}